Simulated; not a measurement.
{"formula": "CrI2", "space_group": "C2/m", "property": "magnetocrystalline anisotropy and orbital moments", "method": {"name": "r²SCAN with spin–orbit coupling, in the projected form, by second variation", "program": "dft", "known_error": "Our tests hardly cover such a crystal, and so don't give its error. r²SCAN has no unique form for spins that can tilt. On 60 random magnets with small cells, in the DFT code but with older PAW data and coarser k-meshes, the spin–orbit part in its multicollinear form, which we trust less, differed from the projected form's by a median of 21%, and had the other sign for 6. In the projected form, second variation came within 10% of self-consistent runs for 56 of the 58 of those that had both."}, "notes": ["None of the insulators with first-row d³ or high-spin d⁵ ions that we set against measurement had a measured anisotropy over 0.3 meV per magnetic atom. Where the calculated one was larger, PBE and r²SCAN have differed by as much as a factor of two or three.", "The anisotropy is for 0 K, and includes the dipolar energy. We haven't tested the orbital moments against measurements.", "The remaining notes are on the crystal's structure and ground state.", "In our tests on five chlorides and bromides, the gap in r²SCAN with a U was up to 1.5 eV too narrow.", "r²SCAN+U+rVV10 can choose the wrong magnetic order, or give one to a crystal that really has none."], "caution": "Some of these results are doubtful; see the notes after them.", "values": {"anisotropy_constant_MJ_per_m3": 1.1, "anisotropy_energy_meV_per_magnetic_atom": 0.69, "easy_axis": "[1 0 −1]", "hard_axis": "b", "direction_is_clear_of_the_known_error": null, "orbital_moments_μB": {"spins along [1 0 −1]": {"Cr": 0.031, "I": 0.016}, "spins along [101]": {"Cr": 0.021, "I": 0.013}}}, "structure": {"cell": {"a": 7.546, "b": 3.946, "c": 7.519, "beta": 115.26}, "sites": [["Cr", "2a", 0, 0, 0], ["I", "4i", 0.2662, 0, 0.7567]], "relaxed_in": "r²SCAN+U+rVV10 (U = 1 eV on Cr)", "starting_structure": "a calculated one from the Materials Project"}, "ground_state": {"method": "r²SCAN+U+rVV10", "program": "dft", "energy_above_hull_meV_per_atom": 0, "magnetic_order": "antiferromagnetic"}, "notes_on_the_results": {"notes": ["In the calculated order, spins are parallel out to 3.95 Å, and opposed in all of the Cr–Cr pairs at 4.26 Å. The real crystal's pattern can be another.", "These values may be far off, even in sign, since it is an insulator whose Cr has 4 of one spin's d orbitals, and none of the other's, over 80% full.", "Spin–orbit coupling is added to the collinear state by second variation. In r²SCAN the spin moments within atomic spheres are Cr ±3.70, I ±0.07 μB. This calculation leaves out the U, so its moments and gap differ from the ground state's. Without spin–orbit coupling, and on a rough k-mesh, the gap is about 0.9 eV.", "The easiest direction comes out as [1 0 −1]. Spins along [101] cost 0.69 meV per magnetic atom more, and along b, the hardest, 0.80. The barrier between the first two is K = 1.10 MJ/m³.", "In meV per magnetic atom, the energy along [101] less that along [1 0 −1] is made of +0.71 from spin–orbit coupling in second variation and −0.02 from the dipolar fields between the atoms (without a sample's shape). Half the change in each element's spin–orbit energy is Cr +0.09, I +0.63. That splits what two elements cause together equally between them, and would add up to the first part if second order were exact.", "Orbital moments are means over a site's atoms, projected on orthogonalised (Löwdin) atomic orbitals, in second variation, and positive where parallel to the atom's spin.", "The dipolar part is summed over the spin density of the run without spin–orbit coupling. It leaves out each atom's field on itself, taking an atom to be all the points that lie nearest to it. With touching spheres as the atoms, it would be −0.01 meV per magnetic atom, in place of −0.02.", "In its projected form, r²SCAN sees the spin density only along the direction that is being tested, so a tilt of the spins away from that direction has no exchange field.", "The finest k-mesh has 640 points, with a smearing of 0.05 eV. The directions are compared by their free energies at that smearing. The PAW data and the cutoff, of 528 eV, are the defaults of the DFT code.", "The remaining notes are on the crystal's structure and ground state.", "The lowest calculated mixture of competing phases rests on the fitted energy of Cr, with which that metal's compounds are usually off by 0.1 eV for each of its atoms, and seldom by over 0.3. Alloys and other metal-rich compounds of Cr are left out in r²SCAN+U+rVV10, and one of them might lower the mixture."]}, "run_times": {"this_property": ["r²SCAN single point, 2 runs (6 atoms, spin-polarised): 7 s (80 k-points) and 9 s (48 k-points) on 4 vCPUs (Intel Xeon).", "NumPy and SciPy, dipolar sum over the spin density: 3 s on 4 vCPUs (Intel Xeon).", "r²SCAN single point with force-theorem magnetic anisotropy, continued from the converged state, 2 runs (6 atoms, 80 k-points, spin-polarised): 28 s and 96 s (640-point k-mesh for the non-self-consistent bands) on 4 vCPUs (Intel Xeon).", "Together these used 9.5 vCPU-minutes."]}}